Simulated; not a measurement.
{"property": "formation energy and charge levels of a defect in a 2D semiconductor or insulator", "host": "monolayer PdSe₂ (pentagonal)", "formula": "PdSe2", "defect": "Rh on a site of Pd beside a vacancy on a site of Se", "symbol": "Rh_Pd–v_Se", "series": ["Atoms on a site of Pd, beside a vacancy on a site of Se, in monolayer PdSe₂, with what is put in changing", "Monolayers with Rh on the site of a cation beside a vacancy on the site of an anion, with the host changing"], "method": "Plane-wave PAW DFT in our DFT code, on a free-standing monolayer that repeats only in its plane, with no symmetry and no vibrations. r²SCAN+rVV10 made 97 rough relaxations in a cell of 48 sites at one k-point, from different sites, remade bonds, random moves and net spins, and from the lowest neutral shapes among 120 relaxations in a learned potential. The search had no starts from the learned potential PET-MAD. In 3,051 other cases its starts gave a neutral form over 0.1 eV (4% of a typical gap) below the other first starts' in 1.0%, and such a form of another defect in 2.4%. That test covered only neutral states. r²SCAN+rVV10 relaxed the lowest few at each charge in the main cell of 72 sites at Γ, and HSE06, which has no dispersion here, relaxed the lowest few of those, and each charge's shape at the next. r²SCAN+rVV10 also tried HSE06's lowest. rev-vdW-DF2 relaxed only r²SCAN+rVV10's lowest, or failing that HSE06's. Each of these three functionals has its own lattice, which is held. Forces were brought under 0.025 eV/Å. The charges from −2 to +2 were tried. The screened hybrid is a single point on HSE06's structure. It is r²SCAN with a share of exact exchange that follows the sheet's calculated screening, from 7% at short range to 100% at long range. Spin–orbit coupling is only in the values that name it, which are single points with any moment along the normal. Each listed charge's lowest state in the main cell was tested by our DFT code's search for lower electronic states. A charged cell is corrected to a lone defect by our own form of the dielectric-slab correction (after Komsa and others, Phys. Rev. X 4, 031044), with r²SCAN+rVV10's static polarisabilities and the far atoms' potentials.", "lab_check_and_known_error": "This kind missed its lab check for levels, sites and ionisation energies, and passed it for the type of doping. The levels were measured by tunnelling in Mo and W dichalcogenides on substrates, while these sheets are free, and are themselves uncertain by 0.1 to 0.35 eV. With spin–orbit shifts added, HSE06's one-electron levels missed 21 measured depths by 0.30 eV on average (14% of the gap, against a mark of 10%), mostly by being shallower, and ordered 87% of clearly different pairs rightly. Its charge transition levels missed 12 by 0.29 eV (15%), the screened hybrid's by 0.27 (14%), and both ordered only 55% rightly. HSE06 had the measured type of doping in 24 of 26 cases, and the site, shape or spin in 10 of 14, some of them measured on thicker crystals, and two hosts' ionisation energies missed by 3% on average. Before doubtful measurements were set aside those were 25 of 29, 10 of 15 and, for three hosts, 6%. No formation energy was checked against a measurement. In r²SCAN+rVV10, and mostly in Mo and W dichalcogenides, a cell about twice as large moved formation energies and levels by 0.02 eV on average (under 1% of the mean energy or gap), though a shallow carrier's can move by 0.2. In that functional VASP repeated 49 formation energies to 0.02 eV on average (0.7% of their mean size), and 99 levels to under 0.01 eV (0.3% of the gap). In 59 cases from across this kind, a search with three times the starts found an HSE06 state that was over 0.1 eV lower (4% of a typical gap) at 10 of 195 charges, by up to 0.85 eV, though at none in a Mo or W dichalcogenide.", "definitions": "A defect counts as named while its guests stay near their sites and no other atom leaves its own by most of a bond. Other defects of the same atoms, such as swaps, weren't searched in full. Charge transition levels are thermodynamic, between the lowest shapes and spins found at each charge, and include the weakly screened energy of charging a sheet in vacuum. Of the band gaps, only the screened hybrid's and G₀W₀'s have that energy too, so a level just beyond another method's edge (a negative depth) can be inside a free sheet's gap. The screened hybrid's depths can be a few tenths of an eV too large, as its gap is mostly wider than G₀W₀'s and lacks spin–orbit coupling. A substrate or a dielectric would narrow the gap, and make donors and acceptors shallower. A carrier spreads over the cell if its mean weight on the outer half of the atoms is over 60% of that on all. A charge that is only such a carrier isn't counted, and a method that doesn't hold a charge has no value for its levels. A defect that is positive at mid-gap acts as a donor, and one that is negative as an acceptor, while a neutral one may still be a deep trap. There two charges are given where a level lies within 0.1 eV, and a neutral defect's spread carrier counts as given up. The screening length is 2π times the in-plane polarisability. One-electron levels are Kohn–Sham eigenvalues above that method's valence band, aligned by the far atoms with no charge correction. They're among the ten bands on either side of the last filled one, less those that spread over the cell. Without spin or spin–orbit coupling each holds two electrons. HSE06's solid reservoirs have r²SCAN+rVV10's cells, which are scaled to its own minimum unless they hold layers, chains or molecules. In a limit that is rich in one of the host's elements, the monolayer sets the other's, and no further compound is considered. A method in which the monolayer is unstable against its elements has no such limits. Heights count from the bent sheet, and nearest atoms are in Å from the defect's middle, with z along the normal. Moments are Hirshfeld's. A small v is a vacancy.", "notes": ["HSE06 suits metals poorly, so its formation energies that rest on metallic Pd are less sure, though the levels don't rest on that. In HSE06, r²SCAN+rVV10 and rev-vdW-DF2 that metal has a cohesion of about 3.0, 4.4 and 4.0 eV an atom.", "HSE06 suits metals poorly, so its formation energies that rest on metallic Rh are less sure, though the levels don't rest on that. In HSE06, r²SCAN+rVV10 and rev-vdW-DF2 that metal has a cohesion of about 4.4, 5.8 and 6.1 eV an atom.", "Rh_Pd–v_Se(+1) is counted, in r²SCAN+rVV10 and the runs that start from it, with a net spin of 0 μB and another shape. There: One Rh lies 0.51 Å along the normal and 0.36 Å sideways from a site of Pd, with 4 Se at 2.34, 2.37, 2.46 and 2.60 Å. A site of Se is empty, and around it Pd–Se is 3.17 Å, against 3.75 Å in the perfect sheet. The two sites are 2.44 Å apart. The sheet bends by 0.3 Å across the cell.", "Rh_Pd–v_Se(+1) has another spin within 0.05 eV in HSE06, so its spin is undecided.", "Rh_Pd–v_Se(0) is counted, in r²SCAN+rVV10 and the runs that start from it, with another shape. There: One Rh lies 0.38 Å along the normal and 0.34 Å sideways from a site of Pd, with 4 Se at 2.37, 2.41 (×2) and 2.66 Å. A site of Se is empty, and around it Pd–Se is 3.19 Å, against 3.75 Å in the perfect sheet. The two sites are 2.45 Å apart. The sheet bends by 0.2 Å across the cell.", "At the charge +2, HSE06 didn't hold a further hole at the defect.", "In HSE06 the level to the charge -2 lies well inside the conduction band, and isn't listed."], "host_values": {"lattice_constants_Å": {"HSE06": [5.681, 5.846], "r²SCAN+rVV10": [5.642, 5.846], "rev-vdW-DF2": [5.678, 5.882]}, "bonds_in_HSE06_Å": {"Se–Se": [2.37], "Pd–Se": [2.43, 2.44]}, "band_gap_eV": {"HSE06": 2.21, "screened hybrid": 2.8, "r²SCAN+rVV10": 1.61, "rev-vdW-DF2": 1.39, "r²SCAN+rVV10 with spin–orbit coupling": 1.6, "G₀W₀ from r²SCAN, on HSE06's structure": 2.54}, "valence_band_from_the_vacuum_eV": {"HSE06": -5.97, "screened hybrid": -6.3, "r²SCAN+rVV10": -5.61, "rev-vdW-DF2": -5.6, "r²SCAN+rVV10 with spin–orbit coupling": -5.61}, "static_screening_length_in_r²SCAN+rVV10_Å": 28.5, "formation_energy_eV_per_formula_unit": {"HSE06": -1.3, "r²SCAN+rVV10": -0.51, "rev-vdW-DF2": -0.38}}, "formation_energy_when_neutral_eV": {"caution": "Some of these results are doubtful; see the notes after them.", "from fcc Rh, fcc Pd and solid Se (P3_121)": {"HSE06": 2.88, "r²SCAN+rVV10": 2.83, "rev-vdW-DF2": 2.77}, "on the two limits": "They are lower bounds, since a guest's own compounds with the host's elements may form first, which can raise them by several eV.", "Se-rich, with Rh from fcc Rh": {"HSE06": 1.57, "r²SCAN+rVV10": 2.33, "rev-vdW-DF2": 2.39}, "Pd-rich, with Rh from fcc Rh": {"HSE06": 2.23, "r²SCAN+rVV10": 2.58, "rev-vdW-DF2": 2.58}, "notes_on_the_results": {"caution": ["At the charge 0, r²SCAN+rVV10 has another shape or spin than HSE06, and rev-vdW-DF2 starts from that."]}}, "energy_to_part_it_into_its_two_neutral_defects_eV": {"HSE06": -0.02, "r²SCAN+rVV10": 0.04, "rev-vdW-DF2": 0.07}, "charge_with_the_Fermi_level_at_mid_gap": {"HSE06": "0", "screened hybrid": "0", "r²SCAN+rVV10": "0", "rev-vdW-DF2": "0"}, "charges_stable_within_the_gap": {"HSE06": [0, -1], "screened hybrid": [1, 0, -1]}, "charge_transition_levels": [{"transition": "(+1/0)", "from_the_vacuum_eV": {"HSE06": -6.08, "screened hybrid": -6.06, "r²SCAN+rVV10": -5.8, "rev-vdW-DF2": -5.75, "r²SCAN+rVV10 with spin–orbit coupling": -5.79}, "above_the_valence_band_eV": {"HSE06": -0.1, "screened hybrid": 0.24, "r²SCAN+rVV10": -0.19, "rev-vdW-DF2": -0.15, "r²SCAN+rVV10 with spin–orbit coupling": -0.19}, "below_the_conduction_band_eV": {"HSE06": 2.31, "screened hybrid": 2.56, "r²SCAN+rVV10": 1.8, "rev-vdW-DF2": 1.54, "r²SCAN+rVV10 with spin–orbit coupling": 1.79}, "notes_on_the_results": {"caution": ["At the charge +1, r²SCAN+rVV10 has another shape or spin than HSE06, and rev-vdW-DF2 starts from that. At the charge 0, r²SCAN+rVV10 has another shape or spin than HSE06, and rev-vdW-DF2 starts from that."]}}, {"transition": "(0/-1)", "caution": "Some of these results are doubtful; see the notes after them.", "from_the_vacuum_eV": {"HSE06": -4.46, "screened hybrid": -4.57, "r²SCAN+rVV10": -4.5, "rev-vdW-DF2": -4.67, "r²SCAN+rVV10 with spin–orbit coupling": -4.5}, "above_the_valence_band_eV": {"HSE06": 1.51, "screened hybrid": 1.73, "r²SCAN+rVV10": 1.11, "rev-vdW-DF2": 0.92, "r²SCAN+rVV10 with spin–orbit coupling": 1.11}, "below_the_conduction_band_eV": {"HSE06": 0.7, "screened hybrid": 1.07, "r²SCAN+rVV10": 0.5, "rev-vdW-DF2": 0.47, "r²SCAN+rVV10 with spin–orbit coupling": 0.5}, "notes_on_the_results": {"caution": ["At the charge 0, r²SCAN+rVV10 has another shape or spin than HSE06, and rev-vdW-DF2 starts from that."]}}], "agreement_of_the_methods": "HSE06, r²SCAN+rVV10 and rev-vdW-DF2 agree on the sign of the formation energy from the elements, and span 0.11 eV, or 4% of the largest. HSE06, screened hybrid, r²SCAN+rVV10 and rev-vdW-DF2 agree on its charge at mid-gap. From the vacuum, the 4 functionals' (+1/0) levels span 0.33 eV, or 15% of HSE06's gap. From the vacuum, the 4 functionals' (0/-1) levels span 0.21 eV, or 9% of HSE06's gap.", "states": [{"charge": 1, "method": "HSE06", "net_spin_μB": 2, "structure": "One Rh lies 0.14 Å along the normal and 0.06 Å sideways from a site of Pd, with 3 Se at 2.37, 2.43 and 2.45 Å. A site of Se is empty, and around it Pd–Se is 3.01 Å, against 3.60 Å in the perfect sheet. The two sites are 2.44 Å apart. The sheet bends by 0.2 Å across the cell.", "largest_moments_μB": ["Rh 0.98", "Se 0.70", "Pd 0.11", "Pd 0.10"], "Bader_charges_e": ["Rh +0.37"], "one_electron_levels_in_the_gap_eV": {"HSE06": ["1.42: up, empty, 52% on Se, 40% on Pd, 8% on Rh", "1.72: up, empty, 52% on Se, 25% on Pd, 23% on Rh", "0.53: down, empty, 73% on Se, 26% on Pd", "1.37: down, empty, 80% on Rh, 15% on Se, 5% on Pd", "1.48: down, empty, 52% on Se, 43% on Pd, 5% on Rh", "1.89: down, empty, 51% on Se, 25% on Pd, 24% on Rh"], "r²SCAN+rVV10 with spin–orbit coupling": ["0.35 (×2): empty", "1.05 (×2): empty", "1.21 (×2): empty", "1.49 (×2): empty"]}, "charge_correction_eV": 0.65, "nearest_atoms": ["Rh 0.34 -1.11 -0.11", "Se 0.56 2.23 -0.02", "Pd -2.43 1.87 -0.02", "Se -1.87 -1.73 0.74", "Se 0.87 -3.32 -0.77", "Se 2.55 -0.44 -0.88", "Se -2.03 4.07 0.90", "Pd 3.00 1.74 0.08", "Se -3.09 -0.39 -0.77", "Se 3.73 -1.82 0.65", "Pd 0.20 4.65 0.18", "Se -0.32 -4.71 0.75"], "next_states_found": [{"higher_by_eV": {"HSE06": 0.0}, "net_spin_μB": 0, "structure": "One Rh lies 0.15 Å along the normal and 0.06 Å sideways from a site of Pd, with 3 Se at 2.37, 2.43 and 2.45 Å. A site of Se is empty, and around it Pd–Se is 3.01 Å, against 3.60 Å in the perfect sheet. The two sites are 2.43 Å apart. The sheet bends by 0.2 Å across the cell. Its moments are opposed (a broken-symmetry state), so this isn't a true gap between multiplets."}, {"higher_by_eV": {"HSE06": 0.04}, "net_spin_μB": 0, "structure": "One Rh lies 0.55 Å along the normal and 0.38 Å sideways from a site of Pd, with 4 Se at 2.33, 2.38, 2.49 and 2.59 Å. A site of Se is empty, and around it Pd–Se is 3.23 Å, against 3.74 Å in the perfect sheet. The two sites are 2.44 Å apart. The sheet bends by 0.3 Å across the cell."}]}, {"charge": 0, "method": "HSE06", "net_spin_μB": 1, "structure": "One Rh lies 0.07 Å along the normal and 0.13 Å sideways from a site of Pd, with 4 Se at 2.39, 2.41, 2.47 and 3.12 Å. A site of Se is empty, and around it Pd–Se is 2.84 Å, against 3.60 Å in the perfect sheet. The two sites are 2.43 Å apart. Of the host's atoms, these have drawn together: Pd–Se from 3.60 to 2.84 Å.", "largest_moments_μB": ["Rh 0.98"], "Bader_charges_e": ["Rh +0.39"], "one_electron_levels_in_the_gap_eV": {"HSE06": ["0.13: up, filled, 73% on Se, 26% on Pd", "1.83: up, empty, 53% on Se, 45% on Pd", "1.94: up, empty, 53% on Se, 24% on Pd, 23% on Rh", "0.13: down, filled, 72% on Se, 26% on Pd", "1.61: down, empty, 81% on Rh, 14% on Se", "1.83: down, empty, 54% on Se, 46% on Pd", "2.09: down, empty, 52% on Se, 30% on Pd, 18% on Rh"], "r²SCAN+rVV10 with spin–orbit coupling": ["0.09: filled", "0.19 (×2): filled", "0.89: empty", "1.14: empty", "1.19: empty", "1.41: empty", "1.47: empty"]}, "nearest_atoms": ["Rh 0.34 -1.06 -0.09", "Se 0.45 2.04 -0.40", "Se 0.88 -3.30 -0.72", "Pd -2.37 1.81 -0.13", "Se -1.89 -1.75 0.73", "Se 2.54 -0.44 -0.84", "Se -1.95 3.95 0.83", "Pd 2.97 1.69 0.12", "Se -3.09 -0.46 -0.84", "Se 3.72 -1.85 0.67", "Pd 0.22 4.57 0.06", "Se -0.31 -4.73 0.77"], "next_states_found": [{"higher_by_eV": {"HSE06": 0.04}, "net_spin_μB": 1, "structure": "One Rh lies 0.40 Å along the normal and 0.33 Å sideways from a site of Pd, with 4 Se at 2.38, 2.43 (×2) and 2.71 Å. A site of Se is empty, and around it Pd–Se is 3.22 Å, against 3.74 Å in the perfect sheet. The two sites are 2.44 Å apart. The sheet bends by 0.2 Å across the cell."}]}, {"charge": -1, "method": "HSE06", "net_spin_μB": 0, "structure": "One Rh lies 0.11 Å along the normal from a site of Pd, with 3 Se at 2.30, 2.36 and 2.39 Å. A site of Se is empty, and around it Pd–Se is 2.81 Å, against 3.60 Å in the perfect sheet. The two sites are 2.43 Å apart. Of the host's atoms, these have drawn together: Pd–Se from 3.60 to 2.81 Å.", "Bader_charges_e": ["Rh +0.09"], "one_electron_levels_in_the_gap_eV": {"HSE06": ["0.15: filled, 72% on Se, 24% on Pd", "0.20: filled, 60% on Se, 22% on Pd, 18% on Rh", "0.35 (×2): filled, 44% on Rh, 42% on Se, 14% on Pd", "0.62: filled, 65% on Rh, 27% on Se, 7% on Pd", "1.96: empty, 53% on Se, 46% on Pd"], "r²SCAN+rVV10 with spin–orbit coupling": ["0.12 (×2): filled", "0.18 (×2): filled", "0.28 (×2): filled", "0.40 (×2): filled", "0.65 (×2): filled", "1.36 (×2): empty"]}, "charge_correction_eV": 0.69, "nearest_atoms": ["Rh 0.33 -1.11 -0.10", "Se 0.46 2.24 -0.43", "Pd -2.32 1.86 -0.13", "Se 0.89 -3.25 -0.73", "Se -1.83 -1.75 0.71", "Se 2.47 -0.41 -0.77", "Se -1.88 4.00 0.83", "Pd 2.93 1.75 0.13", "Se -3.06 -0.42 -0.82", "Se 3.73 -1.79 0.71", "Pd 0.25 4.69 0.05", "Se -0.30 -4.70 0.77"], "next_states_found": [{"higher_by_eV": {"HSE06": 0.05}, "net_spin_μB": 0, "structure": "One Rh lies 0.22 Å along the normal and 0.09 Å sideways from a site of Pd, with 4 Se at 2.32, 2.35, 2.42 and 3.08 Å. A site of Se is empty, and around it Pd–Se is 3.04 Å, against 3.74 Å in the perfect sheet. The two sites are 2.44 Å apart."}, {"higher_by_eV": {"HSE06": 0.37}, "net_spin_μB": 2, "structure": "One Rh lies 0.36 Å along the normal and 0.37 Å sideways from a site of Pd, with 4 Se at 2.38, 2.43, 2.45 and 2.67 Å. A site of Se is empty, and around it Pd–Se is 3.55 Å, against 3.74 Å in the perfect sheet. The two sites are 2.44 Å apart. The sheet bends by 0.3 Å across the cell."}]}], "lowest_neutral_shapes_of_the_search": [{"method": "r²SCAN+rVV10, roughly, in the small cell", "above_the_lowest_eV": 0.0, "net_spin_μB": 1, "structure": "One Rh lies 0.39 Å along the normal and 0.32 Å sideways from a site of Pd, with 4 Se at 2.37, 2.42 (×2) and 2.69 Å. A site of Se is empty, and around it Pd–Se is 3.20 Å, against 3.75 Å in the perfect sheet. The two sites are 2.44 Å apart. The sheet bends by 0.2 Å across the cell."}, {"method": "r²SCAN+rVV10, roughly, in the small cell", "above_the_lowest_eV": 0.03, "net_spin_μB": 1, "structure": "One Rh lies 0.06 Å along the normal and 0.10 Å sideways from a site of Pd, with 4 Se at 2.37, 2.40, 2.46 and 3.13 Å. A site of Se is empty, and around it Pd–Se is 2.79 Å, against 3.58 Å in the perfect sheet. The two sites are 2.43 Å apart. Of the host's atoms, these have drawn together: Pd–Se from 3.58 to 2.79 Å."}, {"method": "r²SCAN+rVV10, roughly, in the small cell", "above_the_lowest_eV": 0.26, "net_spin_μB": 1, "structure": "One Se lies 0.33 Å inwards and 1.30 Å sideways from a site of Se, with 1 Se at 2.47 Å and 3 Pd at 2.50, 2.62 and 2.66 Å. One Se lies 0.20 Å beyond the sheet's outer plane of atoms, in a hollow, with 1 Rh at 2.34 Å, 1 Pd at 2.42 Å and 1 Se at 2.47 Å. One Rh lies 0.24 Å along the normal and 0.84 Å sideways from a site of Pd, with 4 Se at 2.34, 2.37, 2.45 and 2.53 Å. A site of Se is empty, and around it Pd–Pd is 3.87 Å, against 4.06 Å in the perfect sheet. A site of Se is empty, and around it Pd–Se is 3.91 Å, against 3.75 Å in the perfect sheet. The sheet bends by 0.4 Å across the cell."}], "run_times": ["r²SCAN+rVV10 single point in our DFT code (48 atoms): 26 s on 4 vCPUs (AMD EPYC).", "r²SCAN+rVV10 rough relaxations of the search, up to eight in turn, in our DFT code, 19 runs (47 atoms): 131 to 3,260 s each on 4 vCPUs (AMD EPYC 9755).", "relaxations with a learned potential, and not DFT (47 atoms): 3 s on one shared H100.", "r²SCAN+rVV10 single point in our DFT code, 6 runs (71 to 72 atoms): 30 to 175 s each on 16 vCPUs (AMD EPYC, AMD EPYC 9755).", "r²SCAN+rVV10 relaxation in our DFT code, 17 runs (71 atoms): 143 to 479 s each on 16 vCPUs (AMD EPYC 9755, Intel Xeon 6975P-C).", "HSE06 single point in our DFT code (72 atoms): 16 s on one H200.", "HSE06 relaxation in our DFT code, 19 runs (71 atoms): 13 to 39 s each on one H100.", "HSE06 search for a lower electronic state in our DFT code, 8 runs (71 atoms): 28 to 78 s each on one H100.", "r²SCAN+rVV10 search for a lower electronic state in our DFT code, 8 runs (71 atoms): 346 to 857 s each on 16 vCPUs (AMD EPYC 9755, AMD EPYC 9845).", "screened hybrid single point in our DFT code (72 atoms): 26 s on one H200.", "screened hybrid single point with a search for a lower electronic state in our DFT code, 4 runs (71 atoms): 45 to 93 s each on one H100.", "rev-vdW-DF2 single point in our DFT code (72 atoms): 23 s on 16 vCPUs (AMD EPYC).", "rev-vdW-DF2 relaxation with a search for a lower electronic state in our DFT code, 4 runs (71 atoms): 118 to 279 s each on 16 vCPUs (AMD EPYC 9755).", "r²SCAN+rVV10 spin–orbit single point in our DFT code (72 atoms): 11 s on one H200.", "r²SCAN+rVV10 spin–orbit single point with a search for a lower electronic state in our DFT code, 4 runs (71 atoms): 17 to 38 s each on one H100."]}